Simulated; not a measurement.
{"formula": "Ca4MgZnGa2", "space_group": "R-3m", "property": "orbital make-up of the electronic states", "method": {"name": "r²SCAN, with Löwdin's projections of the states", "program": "our DFT code", "known_error": "In our tests on 61 crystals, our DFT code and VASP agreed within 0.05 eV on a centre and 1 point on a share nine times in ten, but another choice of orbitals often changes a share by 10 to 60% of itself, and typically moves a centre by 0.1 eV, or by 0.3 for an early metal's d and 0.7 for a metal's p."}, "notes": ["Our DFT code projects the states on free atoms' orbitals, made orthogonal by Löwdin's method, and our own script averages over energy, so counts and shares are approximate.", "A shell's centre is the mean energy of the middle 80% of its filled states, over all its element's atoms, and its marks are the means around their 10% and 90% points. Its count includes its share of the bonds, so a formally empty shell has one too.", "In our tests against measurement (in arXiv:1505.05245 and arXiv:2007.11150), r²SCAN put the d states of Zn and Cd 1.6 to 3.2 eV too high.", "Energies are from the Fermi level, and states are counted down to −17 eV. A shell may have gaps between its marks, so its centre is a mean and needn't be a level. Weight in a distant band can pull a mark far out, and the centre too.", "Densities of states are of both spins, and are converged to about 5%, except beside narrow peaks and in dips. Those at the Fermi level are averaged over about 0.1 eV, so beside a steep edge they take in its tail.", "The rest of the states lies in shells that aren't named, such as most elements' outer s, or in no orbital, as between the atoms. Most metals' empty p shells aren't projected on, so their neighbours' counts and shares take in part of that weight.", "The empty d shell of Ca is projected on for the shares, and not for the counts.", "The d shell of Ca is wide enough to take in part of the neighbours' states, so its weight at the Fermi level can be too high."], "structure": {"cell": {"a": 5.243, "c": 25.686}, "sites": [["Ca", "6c", 0, 0, 0.1296], ["Ca", "6c", 0, 0, 0.3803], ["Mg", "3a", 0, 0, 0], ["Zn", "3b", 0, 0, 0.5], ["Ga", "6c", 0, 0, 0.2557]], "relaxed_in": "r²SCAN", "starting_structure": "a calculated one from the Alexandria database"}, "values": {"filled_shells": {"Zn 3d": {"electrons_per_atom": 10.0, "centre_eV": -7.31, "lower_mark_eV": -7.4, "upper_mark_eV": -7.3}, "Ga 4s": {"electrons_per_atom": 1.6, "centre_eV": -5.72, "lower_mark_eV": -6.6, "upper_mark_eV": -3.3}, "Ga 4p": {"electrons_per_atom": 3.6, "centre_eV": -1.19, "lower_mark_eV": -3.2, "upper_mark_eV": -0.3}}, "states_at_the_fermi_level_per_eV_per_atom": 0.44, "mean_states_per_eV_per_atom_in_ranges_from_the_fermi_level": {"−1.5 to 0 eV": 0.65, "−0.3 to 0 eV": 0.52, "0 to 0.3 eV": 0.44, "0 to 1.5 eV": 0.43}, "shares_at_the_fermi_level_percent": {"Ca 3d": 42, "Ga 4p": 38, "Ga 4s": 1, "the rest": 20}, "states_at_the_fermi_level_per_eV_per_atom_of_its_element": {"Ca 3d": 0.36, "Zn 3d": 0.005, "Ga 4s": 0.014, "Ga 4p": 0.66}}, "ground_state": {"method": "r²SCAN", "program": "our DFT code", "energy_above_hull_meV_per_atom": 33, "magnetic_order": "none"}, "notes_on_the_results": {"notes": ["Within 1.5 eV of the Fermi level the density of states, per eV and atom and averaged over about 0.1 eV, is highest (1.01) at −0.90 eV. It stays above half of that from −1.23 to −0.12 eV. Within 1.5 eV of the Fermi level it is lowest (0.27) at +0.50 eV."]}, "run_times": {"this_property": ["Our DFT code, r²SCAN single point with density of states, 2 runs (8 atoms, 8×8×8 k-mesh, 15×15×15 k-mesh for the density of states): 24 to 28 s each on 16 vCPUs (AMD EPYC).", "Of these, the runs added for the analysis of the shells (methods run: r²SCAN) used 7.5 vCPU-minutes.", "Of these, the runs added for the analysis of the Fermi level (methods run: r²SCAN) used 6.4 vCPU-minutes.", "A calculation may also rest on runs that weren't added for it."]}}